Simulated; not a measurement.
{"formula": "FePt2", "space_group": "Immm", "property": "optical response and colour of a metal", "method": {"name": "r²SCAN", "program": "dft", "known_error": "In our tests on 21 metals, its reflectance near 633 nm missed the measured one by 4 percentage points in the median, but by 19 to 28 in copper, TiN and AuAl₂, and in an earlier test by 38 in VN."}, "notes": ["The spectrum is that of independent particles, without local fields or spin–orbit coupling. The free electrons' damping isn't calculated, but taken as 0.1 eV. The transitions between bands are smeared by 0.1 eV, and their lifetimes, which would smooth peaks and dips, are left out.", "A reflectance is a flat surface's at normal incidence, and the colour is that of its mirror reflection in daylight. They and ε are means over polarisations. The film is free-standing and has that mean ε, and the sunlight is AM1.5G. The sphere is far smaller than the wavelength, and a value for a range is a mean over photon energy.", "These are the figures of the magnetic order that is given, and can change much with that order. The plasma energy and colour can be far off if the moments are false.", "The lowest plasmon is taken as the first energy at which ε₁ rises through zero with an ε₂ under 2, or under 5 if that zero is sharp.", "The remaining notes are on the crystal's structure and ground state.", "r²SCAN puts the magnetic metals Cr, Fe and Co too low in energy beside many of their compounds, so one that has been made can seem unstable, most of all where that element is among its competing phases.", "r²SCAN can give a metal moments that are too large, or that the real one lacks, and can choose the wrong order."], "caution": "The crystal's structure or ground state is in some doubt; see the notes after the results.", "structure": {"cell": {"a": 2.744, "b": 3.707, "c": 8.541}, "sites": [["Fe", "2a", 0, 0, 0], ["Pt", "4i", 0, 0, 0.3405]], "relaxed_in": "r²SCAN", "starting_structure": "a calculated one from the Alexandria database"}, "values": {"unscreened_plasma_energy_of_free_electrons_eV": 6.1, "least_unscreened_plasma_energy_over_polarisations_eV": 5.26, "polarisation_of_plasmon_and_onset": "along a", "lowest_plasmon_eV": null, "interband_onset_eV": null, "reflectance_percent": {"450 nm": 64, "550 nm": 63, "633 nm": 64, "650 nm": 65}, "permittivity_at_633_nm": {"ε1": -5.8, "ε2": 33}, "interband_ε2": {"0.5 eV": 37, "0.75 eV": 30, "1 eV": 33, "1.25 eV": 36, "1.5 eV": 38, "2 eV": 31, "3 eV": 16, "5 eV": 6.3}, "plasmonic_quality_−ε1/ε2_at_633_nm": 0.18, "colour_CIELAB": {"L*": 84, "a*": 0, "b*": 0, "C*": 0}, "sunlight_absorbed_by_an_opaque_piece_percent": 34, "daylight_through_a_10_nm_film_percent": 14, "width_of_hyperbolic_range_eV": 0.0, "absorption_of_a_small_sphere_in_water_um2_per_um3": {"400 to 700 nm": 11, "700 to 1350 nm": 3.6}, "mean_interband_ε2_from_800_to_2500_nm": 35}, "ground_state": {"method": "r²SCAN", "program": "dft", "energy_above_hull_meV_per_atom": 33, "magnetic_order": "ferromagnetic"}, "notes_on_the_results": {"notes": ["The free electrons' plasma energy is 6.10 eV (7.5 along a, 5.3 along b and 5.3 along c). The plasmon is given for light polarised along a, where the crystal conducts best. That polarisation's ε₁ first rises through zero at 7.46 eV, but with an ε₂ of 3.6 that is too damped to count as a plasmon. With such a loss a zero counts only if its width is under a fifth of its energy, and this one's width is 3.52 eV. That polarisation has no plasmon up to 24 eV.", "Up to 8 eV, the mean ε₂ of the transitions between bands has local peaks of 40 at 0.6 eV and 38 at 1.5 eV. For light polarised along a, the ε₂ of the transitions between bands is already over 1 at 0.3 eV, the lowest energy that is looked at, so no onset is given.", "At 633 nm, depending on the polarisation, it reflects 63% along a, 65% along b and 65% along c, a contrast of 2 points.", "The absorption of a small sphere of it in water has no strong, clear peak between 0.5 and 5 eV, but rises to 86 μm² per μm³ by 5 eV. The sphere's plasmon needs ε₁ near −3.5 and a small ε₂.", "From 0.87 eV to 1.82 eV, ε₁ is negative for one polarisation and positive for another, and that is the widest of several such stretches. But to count as hyperbolic it has to be larger in size than ε₂ in both, and no such range is 0.05 eV wide. Within that stretch it comes nearest at 1.24 eV, where ε is −12 + 32i along a, 3.2 + 42i along b and 13 + 38i along c.", "The remaining notes are on the crystal's structure and ground state.", "Another structure of this formula, one from Alexandria in space group I4/mmm, lies 29 meV per atom below the crystal."]}, "run_times": {"this_property": ["r²SCAN single point with independent-particle optics (3 atoms, 4,608 k-points, 60 bands, k·p interpolation between the k-points, spin-polarised): 2.7 min on 4 vCPUs (AMD EPYC)."]}}